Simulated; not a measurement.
{"formula": "BaNd2PtO5", "space_group": "P4/mbm", "property": "elastic stiffness", "method": {"name": "r²SCAN, from the stresses under strains of about 1% with the atoms relaxed, at 0 K", "program": "our DFT code", "known_error": "In our tests of r²SCAN on semiconductors and insulators without moments, the bulk modulus was typically 6% from the measured one (167 crystals), and the shear modulus 4%, mostly too high (57)."}, "notes": ["The constants are the independent ones, in Voigt's notation, with x along a and y in the plane of a and b.", "The first three moduli are a polycrystal's, as Hill's means of Reuss's and Voigt's bounds, and they give the sound speeds and the Debye temperature. The hydrostatic bulk modulus is a single crystal's, in the limit of zero pressure. The minimum conductivity is Cahill's estimate of what vibrations alone would carry in the same solid fully disordered, at high temperature, and isn't the crystal's.", "An elastically stable crystal can still have unstable vibrations.", "With 4f held in the core, any softening from those electrons' order or their response to a strain is left out. In our tests on 19 such crystals of trivalent lanthanides, eight of them elements, the bulk modulus was typically 4% from the measured one.", "The values leave out spin–orbit coupling.", "The remaining notes are on the crystal's structure and ground state.", "Nd is calculated as trivalent, with its 4f electrons held in the core, so their moment and levels are left out. Its PAW file is pslibrary's, regenerated with an added f projector that was set by agreement with VASP.", "The gap in r²SCAN is usually too narrow, but the 4f levels that are left out, above all Pr's and Tb's, can really lie inside a wide gap, and make the real one narrower still.", "With spin–orbit coupling a gap in r²SCAN is usually too narrow, so it needn't be nearer the real one than the gap without.", "The ground state's values with spin–orbit coupling are our DFT code's without it, plus the changes that VASP finds in r²SCAN, since our DFT code can't add it with our PAW files that hold 4f electrons in the core."], "caution": "The crystal's structure or ground state is in some doubt; see the notes after the results.", "values": {"bulk_modulus_GPa": 137, "shear_modulus_GPa": 57.8, "young_modulus_GPa": 152, "poisson_ratio": 0.31, "elastically_stable": true, "elastic_constants_GPa": {"C11": 205, "C12": 107, "C13": 88.4, "C33": 253, "C44": 47.2, "C66": 75.6}, "density_g_per_cm3": 8.53, "hydrostatic_bulk_modulus_GPa": 137, "bulk_modulus_bounds_GPa": [137, 137], "shear_modulus_bounds_GPa": [56.2, 59.3], "universal_anisotropy_index": 0.28, "bulk_over_shear_modulus": 2.37, "young_moduli_along_x_y_z_GPa": [141, 141, 203], "linear_compressibilities_along_x_y_z_per_TPa": [2.59, 2.59, 2.14], "longitudinal_sound_speed_km_per_s": 5.01, "transverse_sound_speed_km_per_s": 2.6, "mean_sound_speed_km_per_s": 2.91, "debye_temperature_K": 350, "minimum_lattice_thermal_conductivity_W_per_m_K": 0.93}, "structure": {"cell": {"a": 6.781, "c": 5.937}, "sites": [["Ba", "2a", 0, 0, 0], ["Nd", "4h", 0.1732, 0.6732, 0.5], ["Pt", "2d", 0, 0.5, 0], ["O", "2b", 0, 0, 0.5], ["O", "8k", 0.3603, 0.8603, 0.2525]], "relaxed_in": "r²SCAN", "starting_structure": "a measured one from the Crystallography Open Database"}, "ground_state": {"method": "r²SCAN", "program": "our DFT code", "energy_above_hull_meV_per_atom": 0, "magnetic_order_without_4f_moments": "none"}, "notes_on_the_results": {"notes": ["The remaining notes are on the crystal's structure and ground state.", "The crystal's relaxation began in space group P-4b2 with 18 atoms in the primitive cell, and ended within 0.03 Å of the higher symmetry of space group P4/mbm.", "The ground state's band edges weren't searched for again with spin–orbit coupling, so its gap with that may be too wide."]}, "run_times": {"this_property": ["Our DFT code, r²SCAN relaxation in a fixed cell for the elastic constants, 5 runs (18 atoms, 72 k-points): from 8 s (1 step) to 21 s (4 steps) on 16 vCPUs (AMD EPYC), summing to 86 s."]}}